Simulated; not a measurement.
{"series": "Responses to fields and strains: HfO2, in a cell of 32 formula units, as a (001) film", "what_changes": "the strain", "about": "These values are gathered from the members' own records, and the series may have further members that aren't given here. A pair of members is compared in the methods that have both. The methods disagree on it if two put it in opposite orders, each by more than any stated margin, and it's otherwise too close to tell if one is within that margin. Signs are counted likewise. A percentage is null where the mean size is within the margin. Agreement between methods doesn't show that they're right.", "quantities": [{"quantity": "the polar phase's static permittivity normal to the film", "methods_and_checks": ["DFT, for one domain at 0 K, from structures that the learned potential PET-MAD proposed. Each functional has its own relaxations. Against measurements, the static permittivity of stress-free cells in r²SCAN+rVV10 had errors of −31 to +145% (8 values) in HfO2 and its alloys and −11 to +27% (6 values) in ZrO2 and its alloys."], "members": [{"member": "-3%", "r²SCAN+rVV10": 20.3, "r²SCAN": 20.7, "PBEsol": 21.1, "LDA": 20.1}, {"member": "-2%", "r²SCAN+rVV10": 20.4, "r²SCAN": 20.9, "PBEsol": 21.3, "LDA": 20.2}, {"member": "-1%", "r²SCAN+rVV10": 20.8, "r²SCAN": 21.3, "PBEsol": 21.6, "LDA": 20.4}, {"member": "0%", "r²SCAN+rVV10": 21.3, "r²SCAN": 22.0, "PBEsol": 22.2, "LDA": 20.9}, {"member": "1%", "r²SCAN+rVV10": 22.0, "r²SCAN": 22.9, "PBEsol": 23.0, "LDA": 21.5}, {"member": "2%", "r²SCAN+rVV10": 23.1, "r²SCAN": 24.3, "PBEsol": 24.2, "LDA": 22.4}, {"member": "3%", "r²SCAN+rVV10": 24.8, "r²SCAN": 26.8, "PBEsol": 26.0, "LDA": 23.7}], "agreement": {"margin": 0.2, "all methods": {"on_each_member's_sign": {"agree": 7, "disagree": 0}, "on_each_pair's_order": {"agree": 19, "disagree": 0, "too_close_to_tell": 2}}, "r²SCAN against r²SCAN+rVV10": {"on_each_member's_sign": {"agree": 7, "disagree": 0}, "on_each_pair's_order": {"agree": 20, "disagree": 0, "too_close_to_tell": 1}, "mean_difference": 0.886, "mean_absolute_difference_as_percent_of_the_mean_size": 4.1, "mean_absolute_difference_in_changes_between_members_as_percent_of_their_mean_size": 32.8}, "PBEsol against r²SCAN+rVV10": {"on_each_member's_sign": {"agree": 7, "disagree": 0}, "on_each_pair's_order": {"agree": 20, "disagree": 0, "too_close_to_tell": 1}, "mean_difference": 0.957, "mean_absolute_difference_as_percent_of_the_mean_size": 4.4, "mean_absolute_difference_in_changes_between_members_as_percent_of_their_mean_size": 9.5}, "LDA against r²SCAN+rVV10": {"on_each_member's_sign": {"agree": 7, "disagree": 0}, "on_each_pair's_order": {"agree": 19, "disagree": 0, "too_close_to_tell": 2}, "mean_difference": -0.5, "mean_absolute_difference_as_percent_of_the_mean_size": 2.3, "mean_absolute_difference_in_changes_between_members_as_percent_of_their_mean_size": 18.9}}}, {"quantity": "the polar phase's e33, in C/m²", "methods_and_checks": ["DFT, for one domain at 0 K, from structures that the learned potential PET-MAD proposed. Each functional has its own relaxations. Signs are for an axis along the polarisation, as counted from the fluorite structure. This quantity wasn't checked against measurements in HfO2 or ZrO2."], "members": [{"member": "-3%", "r²SCAN+rVV10": -0.51, "r²SCAN": -0.32, "PBEsol": -0.43, "LDA": -0.62}, {"member": "-2%", "r²SCAN+rVV10": -0.82, "r²SCAN": -0.65, "PBEsol": -0.75, "LDA": -0.92}, {"member": "-1%", "r²SCAN+rVV10": -1.11, "r²SCAN": -0.96, "PBEsol": -1.05, "LDA": -1.2}, {"member": "0%", "r²SCAN+rVV10": -1.4, "r²SCAN": -1.28, "PBEsol": -1.34, "LDA": -1.47}, {"member": "1%", "r²SCAN+rVV10": -1.69, "r²SCAN": -1.62, "PBEsol": -1.64, "LDA": -1.74}, {"member": "2%", "r²SCAN+rVV10": -2.03, "r²SCAN": -2.03, "PBEsol": -1.98, "LDA": -2.03}, {"member": "3%", "r²SCAN+rVV10": -2.46, "r²SCAN": -2.7, "PBEsol": -2.41, "LDA": -2.35}], "agreement": {"margin": 0.015, "all methods": {"on_each_member's_sign": {"agree": 7, "disagree": 0}, "on_each_pair's_order": {"agree": 21, "disagree": 0}}, "r²SCAN against r²SCAN+rVV10": {"on_each_member's_sign": {"agree": 7, "disagree": 0}, "on_each_pair's_order": {"agree": 21, "disagree": 0}, "mean_difference": 0.0657, "mean_absolute_difference_as_percent_of_the_mean_size": 9.4, "mean_absolute_difference_in_changes_between_members_as_percent_of_their_mean_size": 19.3}, "PBEsol against r²SCAN+rVV10": {"on_each_member's_sign": {"agree": 7, "disagree": 0}, "on_each_pair's_order": {"agree": 21, "disagree": 0}, "mean_difference": 0.06, "mean_absolute_difference_as_percent_of_the_mean_size": 4.2, "mean_absolute_difference_in_changes_between_members_as_percent_of_their_mean_size": 1.6}, "LDA against r²SCAN+rVV10": {"on_each_member's_sign": {"agree": 7, "disagree": 0}, "on_each_pair's_order": {"agree": 21, "disagree": 0}, "mean_difference": -0.0443, "mean_absolute_difference_as_percent_of_the_mean_size": 5.3, "mean_absolute_difference_in_changes_between_members_as_percent_of_their_mean_size": 10.2}}}, {"quantity": "the polar phase's d33 with its plane clamped, in pm/V", "methods_and_checks": ["DFT, for one domain at 0 K, from structures that the learned potential PET-MAD proposed. Each functional has its own relaxations. Signs are for an axis along the polarisation, as counted from the fluorite structure. This quantity wasn't checked against measurements in HfO2 or ZrO2."], "members": [{"member": "-3%", "r²SCAN+rVV10": -1.11, "r²SCAN": -0.7, "PBEsol": -0.98, "LDA": -1.35}, {"member": "-2%", "r²SCAN+rVV10": -1.87, "r²SCAN": -1.47, "PBEsol": -1.77, "LDA": -2.09}, {"member": "-1%", "r²SCAN+rVV10": -2.62, "r²SCAN": -2.25, "PBEsol": -2.57, "LDA": -2.84}, {"member": "0%", "r²SCAN+rVV10": -3.42, "r²SCAN": -3.11, "PBEsol": -3.42, "LDA": -3.64}, {"member": "1%", "r²SCAN+rVV10": -4.34, "r²SCAN": -4.12, "PBEsol": -4.39, "LDA": -4.52}, {"member": "2%", "r²SCAN+rVV10": -5.47, "r²SCAN": -5.44, "PBEsol": -5.57, "LDA": -5.54}, {"member": "3%", "note": "Its own record lists a doubt. The polar phase's softest strain has a modulus of 56 GPa in r²SCAN+rVV10, 35 GPa in r²SCAN, 50 GPa in PBEsol and 69 GPa in LDA, so the constants d that involve it are uncertain.", "r²SCAN+rVV10": -7.05, "r²SCAN": -7.92, "PBEsol": -7.22, "LDA": -6.77}], "agreement": {"margin": 0.05, "all methods": {"on_each_member's_sign": {"agree": 7, "disagree": 0}, "on_each_pair's_order": {"agree": 21, "disagree": 0}}, "r²SCAN against r²SCAN+rVV10": {"on_each_member's_sign": {"agree": 7, "disagree": 0}, "on_each_pair's_order": {"agree": 21, "disagree": 0}, "mean_difference": 0.124, "mean_absolute_difference_as_percent_of_the_mean_size": 10.1, "mean_absolute_difference_in_changes_between_members_as_percent_of_their_mean_size": 17.7}, "PBEsol against r²SCAN+rVV10": {"on_each_member's_sign": {"agree": 7, "disagree": 0}, "on_each_pair's_order": {"agree": 21, "disagree": 0}, "mean_difference": -0.00571, "mean_absolute_difference_as_percent_of_the_mean_size": 2.3, "mean_absolute_difference_in_changes_between_members_as_percent_of_their_mean_size": 5.2}, "LDA against r²SCAN+rVV10": {"on_each_member's_sign": {"agree": 7, "disagree": 0}, "on_each_pair's_order": {"agree": 21, "disagree": 0}, "mean_difference": -0.124, "mean_absolute_difference_as_percent_of_the_mean_size": 5.5, "mean_absolute_difference_in_changes_between_members_as_percent_of_their_mean_size": 7.1}}}, {"quantity": "the tetragonal phase's static permittivity normal to the film, with its fourfold axis along the film's normal", "methods_and_checks": ["DFT, for one domain at 0 K, from structures that the learned potential PET-MAD proposed. Each functional has its own relaxations. Against measurements, the static permittivity of stress-free cells in r²SCAN+rVV10 had errors of −31 to +145% (8 values) in HfO2 and its alloys and −11 to +27% (6 values) in ZrO2 and its alloys."], "members": [{"member": "-3%", "r²SCAN+rVV10": 16.3, "r²SCAN": 16.2, "PBEsol": 17.5, "LDA": 17.6}, {"member": "-2%", "r²SCAN+rVV10": 16.5, "r²SCAN": 16.4, "PBEsol": 17.6, "LDA": 17.8}], "agreement": {"margin": 0.2, "all methods": {"on_each_member's_sign": {"agree": 2, "disagree": 0}, "on_each_pair's_order": {"agree": 0, "disagree": 0, "too_close_to_tell": 1}}, "r²SCAN against r²SCAN+rVV10": {"on_each_member's_sign": {"agree": 2, "disagree": 0}, "on_each_pair's_order": {"agree": 0, "disagree": 0, "too_close_to_tell": 1}, "mean_difference": -0.1, "mean_absolute_difference_as_percent_of_the_mean_size": 0.6, "mean_absolute_difference_in_changes_between_members_as_percent_of_their_mean_size": null}, "PBEsol against r²SCAN+rVV10": {"on_each_member's_sign": {"agree": 2, "disagree": 0}, "on_each_pair's_order": {"agree": 0, "disagree": 0, "too_close_to_tell": 1}, "mean_difference": 1.15, "mean_absolute_difference_as_percent_of_the_mean_size": 7.0, "mean_absolute_difference_in_changes_between_members_as_percent_of_their_mean_size": null}, "LDA against r²SCAN+rVV10": {"on_each_member's_sign": {"agree": 2, "disagree": 0}, "on_each_pair's_order": {"agree": 0, "disagree": 0, "too_close_to_tell": 1}, "mean_difference": 1.3, "mean_absolute_difference_as_percent_of_the_mean_size": 7.9, "mean_absolute_difference_in_changes_between_members_as_percent_of_their_mean_size": null}}}, {"quantity": "the monoclinic phase's static permittivity normal to the film, with its long axis (when stress-free) along the film's normal and its twofold axis in the film's plane", "methods_and_checks": ["DFT, for one domain at 0 K, from structures that the learned potential PET-MAD proposed. Each functional has its own relaxations. Against measurements, the static permittivity of stress-free cells in r²SCAN+rVV10 had errors of −31 to +145% (8 values) in HfO2 and its alloys and −11 to +27% (6 values) in ZrO2 and its alloys."], "members": [{"member": "-3%", "r²SCAN+rVV10": 14.2, "r²SCAN": 14.5, "PBEsol": 14.8, "LDA": 14.2}, {"member": "-2%", "r²SCAN+rVV10": 14.3, "r²SCAN": 14.5, "PBEsol": 14.9, "LDA": 14.2}, {"member": "-1%", "r²SCAN+rVV10": 14.4, "r²SCAN": 14.7, "PBEsol": 15.0, "LDA": 14.3}, {"member": "0%", "r²SCAN+rVV10": 14.5, "r²SCAN": 14.9, "PBEsol": 15.2, "LDA": 14.5}, {"member": "1%", "r²SCAN+rVV10": 14.8, "r²SCAN": 15.2, "PBEsol": 15.5, "LDA": 14.7}], "agreement": {"margin": 0.2, "all methods": {"on_each_member's_sign": {"agree": 5, "disagree": 0}, "on_each_pair's_order": {"agree": 4, "disagree": 0, "too_close_to_tell": 6}}, "r²SCAN against r²SCAN+rVV10": {"on_each_member's_sign": {"agree": 5, "disagree": 0}, "on_each_pair's_order": {"agree": 5, "disagree": 0, "too_close_to_tell": 5}, "mean_difference": 0.32, "mean_absolute_difference_as_percent_of_the_mean_size": 2.2, "mean_absolute_difference_in_changes_between_members_as_percent_of_their_mean_size": 35.7}, "PBEsol against r²SCAN+rVV10": {"on_each_member's_sign": {"agree": 5, "disagree": 0}, "on_each_pair's_order": {"agree": 5, "disagree": 0, "too_close_to_tell": 5}, "mean_difference": 0.64, "mean_absolute_difference_as_percent_of_the_mean_size": 4.4, "mean_absolute_difference_in_changes_between_members_as_percent_of_their_mean_size": 21.4}, "LDA against r²SCAN+rVV10": {"on_each_member's_sign": {"agree": 5, "disagree": 0}, "on_each_pair's_order": {"agree": 4, "disagree": 0, "too_close_to_tell": 6}, "mean_difference": -0.06, "mean_absolute_difference_as_percent_of_the_mean_size": 0.4, "mean_absolute_difference_in_changes_between_members_as_percent_of_their_mean_size": 21.4}}}, {"quantity": "the tetragonal phase's static permittivity normal to the film, with its fourfold axis in the film's plane", "methods_and_checks": ["DFT, for one domain at 0 K, from structures that the learned potential PET-MAD proposed. Each functional has its own relaxations. Against measurements, the static permittivity of stress-free cells in r²SCAN+rVV10 had errors of −31 to +145% (8 values) in HfO2 and its alloys and −11 to +27% (6 values) in ZrO2 and its alloys."], "members": [{"member": "-1%", "r²SCAN+rVV10": 89.8, "r²SCAN": 120.2, "PBEsol": 99.2, "LDA": 71.7}, {"member": "0%", "r²SCAN+rVV10": 127.6, "r²SCAN": 194.8, "PBEsol": 144.3, "LDA": 93.1}, {"member": "1%", "note": "Its own record lists a doubt. The tetragonal phase's ions don't respond linearly to fields of ±1 MV/cm in r²SCAN+rVV10, so its linear values may hold only for much smaller ones.", "r²SCAN+rVV10": 218.7, "r²SCAN": 488.8, "PBEsol": 263.0, "LDA": 133.9}], "agreement": {"margin": 1.0, "all methods": {"on_each_member's_sign": {"agree": 3, "disagree": 0}, "on_each_pair's_order": {"agree": 3, "disagree": 0}}, "r²SCAN against r²SCAN+rVV10": {"on_each_member's_sign": {"agree": 3, "disagree": 0}, "on_each_pair's_order": {"agree": 3, "disagree": 0}, "mean_difference": 123.0, "mean_absolute_difference_as_percent_of_the_mean_size": 84.3, "mean_absolute_difference_in_changes_between_members_as_percent_of_their_mean_size": 186.0}, "PBEsol against r²SCAN+rVV10": {"on_each_member's_sign": {"agree": 3, "disagree": 0}, "on_each_pair's_order": {"agree": 3, "disagree": 0}, "mean_difference": 23.5, "mean_absolute_difference_as_percent_of_the_mean_size": 16.1, "mean_absolute_difference_in_changes_between_members_as_percent_of_their_mean_size": 27.1}, "LDA against r²SCAN+rVV10": {"on_each_member's_sign": {"agree": 3, "disagree": 0}, "on_each_pair's_order": {"agree": 3, "disagree": 0}, "mean_difference": -45.8, "mean_absolute_difference_as_percent_of_the_mean_size": 31.5, "mean_absolute_difference_in_changes_between_members_as_percent_of_their_mean_size": 51.7}}}, {"quantity": "the monoclinic phase's static permittivity normal to the film, with its long axis (when stress-free) in the film's plane and its twofold axis in the film's plane", "methods_and_checks": ["DFT, for one domain at 0 K, from structures that the learned potential PET-MAD proposed. Each functional has its own relaxations. Against measurements, the static permittivity of stress-free cells in r²SCAN+rVV10 had errors of −31 to +145% (8 values) in HfO2 and its alloys and −11 to +27% (6 values) in ZrO2 and its alloys."], "members": [{"member": "2%", "r²SCAN+rVV10": 19.7, "r²SCAN": 20.2, "PBEsol": 20.9, "LDA": 20.0}, {"member": "3%", "r²SCAN+rVV10": 19.7, "r²SCAN": 20.1, "PBEsol": 20.8, "LDA": 19.9}], "agreement": {"margin": 0.2, "all methods": {"on_each_member's_sign": {"agree": 2, "disagree": 0}, "on_each_pair's_order": {"agree": 0, "disagree": 0, "too_close_to_tell": 1}}, "r²SCAN against r²SCAN+rVV10": {"on_each_member's_sign": {"agree": 2, "disagree": 0}, "on_each_pair's_order": {"agree": 0, "disagree": 0, "too_close_to_tell": 1}, "mean_difference": 0.45, "mean_absolute_difference_as_percent_of_the_mean_size": 2.3, "mean_absolute_difference_in_changes_between_members_as_percent_of_their_mean_size": null}, "PBEsol against r²SCAN+rVV10": {"on_each_member's_sign": {"agree": 2, "disagree": 0}, "on_each_pair's_order": {"agree": 0, "disagree": 0, "too_close_to_tell": 1}, "mean_difference": 1.15, "mean_absolute_difference_as_percent_of_the_mean_size": 5.8, "mean_absolute_difference_in_changes_between_members_as_percent_of_their_mean_size": null}, "LDA against r²SCAN+rVV10": {"on_each_member's_sign": {"agree": 2, "disagree": 0}, "on_each_pair's_order": {"agree": 0, "disagree": 0, "too_close_to_tell": 1}, "mean_difference": 0.25, "mean_absolute_difference_as_percent_of_the_mean_size": 1.3, "mean_absolute_difference_in_changes_between_members_as_percent_of_their_mean_size": null}}}]}